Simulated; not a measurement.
{"formula": "V2Ru3In", "space_group": "P4/mmm", "property": "magnetic ground state among collinear orders", "method": {"name": "r²SCAN", "program": "dft", "known_error": "On metals of V to Ni other than oxides and halides in our tests, it told rightly whether a magnet has a net moment or is an antiferromagnet in 82 of 96, made strong magnets' net moments 14% too large on average, and gave moments to 13 of 22 that have no magnetic order. Its competing phases and elements may have used one too. Put on one zero, their energies agreed within 0.13 meV per atom in nine of ten, but about one magnetic run in fifty ended in another state."}, "notes": ["The moments are spins alone, and a site's is that within a sphere whose radius is about 0.4 of its atom's shortest bond.", "A label such as Ru1 counts that element's sites, in the structure's order.", "The polarisation is averaged over about 0.1 eV.", "Moments that are too large can reverse the polarisation's sign, as they do in iron.", "In our tests r²SCAN made most magnetic metals' net moments too large, a few by over half. A weak moment can be several times too large, and even a large one may not be real."], "caution": "Some of these results are doubtful; see the notes after them.", "structure": {"cell": {"a": 3.012, "c": 9.566}, "sites": [["V", "2g", 0, 0, 0.1598], ["Ru", "1c", 0.5, 0.5, 0], ["Ru", "2h", 0.5, 0.5, 0.2994], ["In", "1b", 0, 0, 0.5]], "relaxed_in": "r²SCAN", "starting_structure": "a calculated one from the Alexandria database"}, "values": {"magnetic_order": "ferromagnetic", "kind_of_order_is_decided_in_this_method": false, "net_moment_μB_per_formula_unit": 0.74, "magnetisation_T": 0.1, "site_moments_μB": {"V": 0.42, "Ru1": -0.04, "Ru2": -0.08}, "spin_polarisation_at_fermi_level_percent": 51, "list_of_orders": [{"order": "parallel spins", "energy_meV_per_magnetic_atom": 0}, {"order": "spins opposed in all of the V–V pairs at 6.51 Å", "energy_meV_per_magnetic_atom": 1.3}, {"order": "no moments", "energy_meV_per_magnetic_atom": 8.9}]}, "ground_state": {"method": "r²SCAN", "program": "dft", "energy_above_hull_meV_per_atom": 0}, "notes_on_the_results": {"notes": ["By their coarse meshes of k-points, the list's energies can be several meV off.", "The magnetic order is undecided, since the lowest states are too close to rank with confidence. One of them has opposed spins and no net moment, and the values are for another. DFT often gives a metal weak moments that the real one lacks, so this one's may not be real.", "This is the lowest state found from 13 collinear starts. The list's distances and energies, per V, are from rougher runs with fewer k-points, on the structure relaxed from parallel spins. With the full k-points, and relaxed only where that promised a gain, the best other state lies 0.6 meV per V higher."]}}